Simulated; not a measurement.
{"formula": "InTaO4", "space_group": "P2/c", "property": "point defect", "of": {"defect": "Cr on Ta's site"}, "method": {"name": "r²SCAN supercell at one k-point, searched from several starting structures in PBEsol, relaxed in VASP, given its energies by single points in our DFT code, corrected for its size, and set against HSE06's band edges", "program": "VASP 6.6.1 for the supercells' structures, with our DFT code for their energies, our DFT code for the band edges and the permittivity, and pydefect 0.10.1 for the correction", "known_error": "Twenty-nine levels of Ti to Cu, nearly all in tetrahedral semiconductors, were 0.2 eV from measured ones on average, but both in gaps of over 3.5 eV were 0.8 too high; formation energies were 0.5 eV off for Schottky and Frenkel pairs, nearly all in halides, and a like calculation of neutral oxygen vacancies was 0.8 eV off. All those tests but the oxygen vacancies' had VASP's energies for the supercells, and not our DFT code's. The cells weren't relaxed again in our DFT code, which would usually change the energies only slightly. A capture's relaxation and emission peak are more sensitive to that."}, "notes": ["Charges from +2 to −3 were calculated, in a supercell of 96 atoms whose images lie 11.3 Å apart. There, at one mean-value k-point, away from Γ, VASP relaxed 30 defect structures with PBEsol, and then, with r²SCAN, the best at each charge that the defect held. A relaxation stops, often at its first step in the second functional, once it is predicted to gain under 4 meV more in the first or 8 meV in the second, and that gain is counted. One that runs out of steps may have up to 50 meV left. The size correction (after Kumagai and Oba) uses a static permittivity of 15 to 21 by axis.", "Only the nearest neighbours are listed, so longer bonds may be left out. In such a compound of Ta, HSE06's gap may be too wide as well as too narrow, and the levels' depths err with it. The edges' error also passes into the formation energies of charged states, and of those with a shallow or localised carrier.", "The remaining notes are on the crystal's structure and ground state.", "In a wide-gap oxide of Ti, V, Nb, Ta, Mo or W, the gap in r²SCAN is typically 0 to 15% below the measured edge of absorption, by our tests."], "caution": "Some of these results are doubtful; see the notes after them.", "values": {"host_band_gap_eV": 5.3, "stable_charges": [1, 0, -1, -2], "further_charges_may_be_stable": true, "transition_levels": [{"charges": "+1/0", "above_valence_band_eV": 1.94, "below_conduction_band_eV": 3.36}, {"charges": "0/-1", "above_valence_band_eV": 2.31, "below_conduction_band_eV": 2.99}, {"charges": "-1/-2", "above_valence_band_eV": 3.16, "below_conduction_band_eV": 2.14}], "formation_energy_with_fermi_level_at_valence_band_top_eV": {"+1": -0.49, "0": 1.45, "-1": 3.76, "-2": 6.92}, "formation_energy_with_fermi_level_in_mid_gap_eV": 1.11, "growth_for_these_energies": {"favours_the_defect": "most", "chemical_potentials_from_elements_at_0_K_eV": {"Cr": -4.44, "Ta": -8.42}, "in_equilibrium_with": ["O₂ gas at 1000 K and 1 bar", "solid In₂O₃ from the Materials Project", "solid Cr₂O₃ from the Materials Project"]}, "unpaired_electrons": {"+1": 0, "0": 1, "-1": 2, "-2": 3}, "capture_of_a_carrier": {"charge_before": 0, "captures": "electron", "zero_phonon_line_eV": 2.99, "relaxation_energy_eV": 0.88, "mean_phonon_energy_meV": 74, "huang_rhys_factor": 11.9, "classical_barrier_to_nonradiative_capture_eV": 1.26, "emission_peak_if_radiative_eV": 2.11, "emission_width_at_300_K_eV": 0.64}}, "structure": {"cell": {"a": 4.842, "b": 5.799, "c": 5.168, "beta": 91.31}, "sites": [["In", "2e", 0, 0.1771, 0.25], ["Ta", "2f", 0.5, 0.6732, 0.25], ["O", "4g", 0.2404, 0.1202, 0.5993], ["O", "4g", 0.2856, 0.397, 0.0633]], "relaxed_in": "r²SCAN", "starting_structure": "a measured one from the Crystallography Open Database"}, "ground_state": {"method": "r²SCAN", "program": "our DFT code", "energy_above_hull_meV_per_atom": 0, "magnetic_order": "none"}, "notes_on_the_results": {"notes": ["Aligned by the mean electrostatic potential, HSE06's valence-band top lies 0.74 eV below r²SCAN's, and its conduction-band bottom 0.31 eV above r²SCAN's, whose gap is 4.25 eV with the supercell's settings. These values leave out spin–orbit coupling, which hardly changes the ground state's gap. Unless it is said below, a deep level stays put while those edges move, so its depth changes by that edge's shift.", "The formation energies and levels are from single points in our DFT code with r²SCAN, at the same k-point, on the structures that VASP relaxed: the perfect cell's and the defect's at charges of +2, +1, 0, −1, −2 and −3. The elements' energies are our DFT code's too, as the chemical potentials are. The structures, the spins, the orbitals that decide which states count and the relaxation that follows a capture are VASP's. So are r²SCAN's own gap and band edges above.", "At a charge of +1, it has 6 O at 1.68 to 2.09 Å, where Ta had 6 O at 1.89 to 2.13 Å. At a charge of 0, with one unpaired electron and 83% of the atoms' spin on one Cr, it has 6 O at 1.75 to 2.09 Å, where Ta had 6 O at 1.89 to 2.13 Å. At a charge of +2, with one unpaired electron and 67% of the atoms' spin on two O, it has 6 O at 1.65 to 2.11 Å, where Ta had 6 O at 1.89 to 2.13 Å. At a charge of −1, with two unpaired electrons and 90% of the atoms' spin on one Cr, it has 6 O at 1.82 to 2.05 Å, where Ta had 6 O at 1.89 to 2.13 Å. At a charge of −2, with three unpaired electrons and 96% of the atoms' spin on one Cr, it has 6 O at 1.94 to 2.08 Å, where Ta had 6 O at 1.89 to 2.13 Å.", "At a charge of 0 the defect can capture an electron from the conduction-band bottom, which frees 2.99 eV. The atoms then move, by 2.2 amu^½ Å in mass-weighted distance, and give 0.88 eV to phonons, so the emission peaks at 2.11 eV. Of that relaxation, 0.31 eV is the correction for the cell's size, mostly for the ions' polarisation beyond it. The motion and its forces are only those within the cell. By the forces that set off that motion, the phonons' mean energy is 74 meV, and so the Huang–Rhys factor is 12. That makes the band 0.60 eV wide at half its height in the cold, and 0.64 eV at 300 K. The two states' parabolas cross 1.3 eV up, which is the classical barrier to capture without light. Any error in HSE06's gap passes into these energies. Stiff modes rule the phonons' mean energy, so the Huang–Rhys factor is a lower bound. This isn't the light of a transition within Cr's own d or f shells, which wasn't calculated. In our tests in GaN, this method's emission peaks were 0.15 to 0.9 eV too low.", "At a charge of −1 at least one starting structure didn't settle, or rearranged the whole cell, and is left out. Where Cr has a partly filled d or f shell, its levels are less sure, since r²SCAN misplaces such a shell.", "At a charge of +2, but for the move of the valence-band top to HSE06's, holes are bound hardly more deeply than in the perfect crystal, if at all, and may lie on the host. So that charge isn't counted. Whether a charge more positive than +1 is stable isn't known, since that turns on an energy that this method can't give.", "These numbers aren't settled, and are only for information. With the Fermi level at the valence-band top, the formation energy came out at −1.03 eV at a charge of +2. Counted from the valence-band top, the runs put the level (+2/+1) at 0.54 eV.", "With the Fermi level at the valence-band top, the formation energy is 14.96 eV at a charge of −3. By these runs that charge is never stable, and in a larger cell the defect may not keep it.", "O₂ is taken as no richer than at 1000 K and 1 bar, and all else is at 0 K. With the Fermi level less than 0.49 eV above the valence-band top, or less than 1.84 eV below the conduction-band bottom, its energy is below zero, so it would form until it had pushed the Fermi level back."]}, "run_times": {"this_property": ["Our DFT code, r²SCAN single point, 8 runs: from 6 s (12 atoms, 72 k-points) to 3.3 min (96 atoms, 1 k-point, spin-polarised) on 4 vCPUs, summing to 15 min.", "Our DFT code, HSE06 single point with band energies (12 atoms, 36 k-points, bands at 8 k-points): 49 s on 16 vCPUs (AMD EPYC).", "Our DFT code, r²SCAN single point with band energies (12 atoms, 128 k-points, bands at 4 k-points): 11 s on 4 vCPUs (AMD EPYC).", "Our DFT code, r²SCAN DFPT Γ-point phonons, permittivity and Born charges with their ground state (12 atoms, 72 k-points, further k-points of its own for the field's response): 18 s on 16 vCPUs (AMD EPYC).", "pydefect, finite-size charge corrections, 29 runs: 2 to 3 s each on 4 vCPUs (AMD EPYC), summing to 66 s.", "Its runs, timed or not, include those on the perfect crystal, and any on an element, but not those behind its hull of competing phases."]}}